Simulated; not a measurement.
{"formula": "CH6LiN5O5", "space_group": "P2_1/c", "property": "effective masses", "method": {"name": "r²SCAN+rVV10 without spin–orbit coupling or phonons, as the bare bands' conductivity masses, averaged over each edge's carriers at 300 K", "program": "The DFT code and BoltzTraP2 26.3.1"}, "notes": ["A carrier's mass is the harmonic mean over directions.", "The distance to the next band is the least at one k-point, among the states within 0.1 eV of the edge.", "A density-of-states mass gives the effective density of states at 300 K, and can lie under the conductivity mass where a band isn't parabolic.", "Values are capped at 50 mₑ. A heavier mass is only rough, and the interpolation's noise can make it far too light.", "Coordinates of k are in the reciprocal axes of the conventional cell.", "The remaining notes are on the crystal's structure and ground state.", "In a crystal of molecules, the gap in r²SCAN+rVV10 was typically 35 to 45% narrower than by G₀W₀ in our tests."], "caution": "Some of these results are doubtful; see the notes after them.", "values": {"electron_mass_mₑ": "over 50", "electron_masses_by_direction_mₑ": {"along c": "over 50", "along b": "over 50", "normal to the bc plane": "over 50"}, "electron_density_of_states_mass_mₑ": 30, "effective_density_of_conduction_states_at_300_K_per_cm3": 4.1e+21, "conduction_bottom_at": "Γ", "distance_to_the_next_conduction_band_eV": 0.0, "hole_mass_mₑ": 21, "hole_masses_by_direction_mₑ": {"along b": 9.5, "at 4° from the normal to the ab plane": 36, "at 4° from a": "over 50"}, "hole_density_of_states_mass_mₑ": 20, "effective_density_of_valence_states_at_300_K_per_cm3": 2.2e+21, "valence_top_at": "near k = (0.4, 0, 0.42)", "distance_to_the_next_valence_band_eV": 0.0}, "structure": {"cell": {"a": 7.544, "b": 12.799, "c": 7.144, "beta": 99.14}, "sites": [["Li", "4e", 0.0166, 0.0904, 0.2389], ["C", "4e", 0.4212, 0.1055, 0.3308], ["O", "4e", 0.0779, 0.6318, 0.0349], ["O", "4e", 0.0928, 0.6615, 0.4847], ["O", "4e", 0.0896, 0.0509, 0.7939], ["O", "4e", 0.2431, 0.2404, 0.3887], ["O", "4e", 0.4733, 0.7463, 0.9904], ["N", "4e", 0.2858, 0.0489, 0.2427], ["N", "4e", 0.3652, 0.5359, 0.6879], ["N", "4e", 0.3962, 0.2048, 0.4157], ["N", "4e", 0.4207, 0.5604, 0.1656], ["N", "4e", 0.4592, 0.0289, 0.7578], ["H", "4e", 0.0185, 0.6017, 0.9139], ["H", "4e", 0.0421, 0.0989, 0.8822], ["H", "4e", 0.0933, 0.738, 0.5042], ["H", "4e", 0.2019, 0.605, 0.0599], ["H", "4e", 0.2092, 0.6342, 0.5456], ["H", "4e", 0.2185, 0.0635, 0.8066]], "relaxed_in": "r²SCAN+rVV10", "starting_structure": "a measured one from the Crystallography Open Database"}, "ground_state": {"method": "r²SCAN+rVV10", "program": "dft", "energy_above_hull_meV_per_atom": 331, "magnetic_order": "none"}, "notes_on_the_results": {"notes": ["Electrons, whose edge lies at Γ: 100 mₑ along c, 170 along b and 280 normal to the bc plane, with a harmonic mean of 160. Their density-of-states mass, with all bands and valleys, is 29.9 mₑ. At the edge's own wavevector, the next band lies 0.02 eV higher. Among the states within 0.1 eV of the edge, that vertical distance falls to zero.", "Holes, whose edge lies at a point near k = (0.4, 0, 0.42): 9.49 mₑ along b, 36.5 at 4° from the normal to the ab plane and 79 at 4° from a, with a harmonic mean of 20.6. Their density-of-states mass, with all bands and valleys, is 20.0 mₑ. At the edge's own wavevector, the next band lies 0.01 eV lower. Among the states within 0.1 eV of the edge, that vertical distance falls to zero.", "HSE06 puts the valence top at zone-boundary point k = (0.5, 0.5, −0.5), so the holes' masses may differ from these.", "The interpolation failed our checks on a uniform k-mesh of 90 points, so these masses are from one of 216, with any finer points near the band edges.", "The remaining notes are on the crystal's structure and ground state.", "Its volume ends 6% smaller than in the measured structure from which it began. The calculation leaves out thermal and zero-point expansion."], "on_the_method": {"known_error": "We have no test on crystals of molecules or on bands as narrow as its electrons' and holes', whose masses depend strongly on the functional, and whose real carriers often hop as small polarons."}}, "run_times": {"this_property": ["r²SCAN+rVV10 single point with band energies, 14 runs (72 atoms, 20 k-points): from 8 s (bands at 1 k-point) to 5.1 min (bands at 320 k-points) on 16 vCPUs, summing to 27 min.", "BoltzTraP2, band interpolation and Boltzmann transport (72 atoms, 19 bands, 426 irreducible k-points): 5 s on 4 vCPUs (Intel Xeon).", "BoltzTraP2, band interpolation and Boltzmann transport (72 atoms, 19 bands, 1,388 irreducible k-points): 58 s on 32 vCPUs (AMD EPYC).", "Together these used 7.7 vCPU-hours."]}}